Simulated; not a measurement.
{"formula": "Ba8PtSi2O14", "space_group": "C2/m", "property": "Seebeck coefficient against doping and temperature", "of": {"carriers": "electrons"}, "method": {"name": "Boltzmann equation at a constant relaxation time, on HSE06's bands with spin–orbit coupling, as our own script fitted them to its levels and r²SCAN's", "program": "The DFT code and BoltzTraP2 26.3.1", "known_error": "In our only tests with gaps over 1 eV in r²SCAN, on three oxides and TiCoSb, whose gaps reach 2.2 eV, it fell short of all 14 measured coefficients, typically by a third. Our checks add no k-points between the lines that a note describes, so a value can occasionally be off by several times what they show, above all where many bands cross near an edge, as in a supercell."}, "notes": ["Each mass is that of one parabolic band with as many electrons and the same conductivity or Seebeck coefficient.", "While one sign of carrier conducts, the coefficient depends on how the relaxation time changes with energy, and not on its length. The second set of values has scattering in proportion to the density of states, which in doped crystals missed measurements by more, nearly always falling short, and sometimes had the wrong sign.", "The highest power factor is sought among the dopings of 10¹⁷ to 10²¹ per cm³ that give the coefficient the carriers' own sign, and leave the Fermi level within 0.5 eV of the gap.", "Doping only moves the Fermi level in the static crystal's bands, which is crude at 10²¹ per cm³. Phonon drag and polarons are left out, and whether the crystal can be so doped or so heated isn't calculated.", "The remaining notes are on the crystal's structure and ground state.", "In our tests on compounds of Rh, Ir, Pd, Pt or Au with oxygen or a halogen, the gap in r²SCAN was typically 30 to 50% narrower than HSE06's, which may itself be too wide."], "caution": "Some of these results are doubtful; see the notes after them.", "values": {"net_doping_per_cm3": [1e+18, 1e+19, 1e+20, 1e+21], "seebeck_coefficient_microvolt_per_K": {"300 K": [-702, -504, -304, -98], "600 K": [-728, -529, -330, -117], "900 K": [-734, -536, -336, -122]}, "seebeck_coefficient_with_scattering_by_density_of_states_microvolt_per_K": {"300 K": [-722, -524, -326, -123], "600 K": [-745, -547, -347, -132], "900 K": [-752, -553, -354, -141]}, "seebeck_coefficient_by_axis_microvolt_per_K": {"best conducting": {"300 K": [-709, -510, -311, -102], "600 K": [-731, -533, -333, -119], "900 K": [-735, -537, -337, -122]}, "second": {"300 K": [-662, -464, -264, -57], "600 K": [-696, -498, -298, -88], "900 K": [-714, -516, -316, -108]}, "third": {"300 K": [-665, -467, null, null], "600 K": [null, null, null, null], "900 K": [null, null, null, null]}}, "conductivity_over_relaxation_time_1e18_per_ohm_m_s": {"300 K": [0.0073, 0.073, 0.73, 6.7], "600 K": [0.0063, 0.062, 0.62, 5.6], "900 K": [0.0052, 0.052, 0.52, 4.5]}, "conductivity_over_relaxation_time_by_axis_1e18_per_ohm_m_s": {"best conducting": {"300 K": [0.019, 0.19, 1.9, 18], "600 K": [0.017, 0.17, 1.7, 15], "900 K": [0.014, 0.14, 1.4, 12]}, "second": {"300 K": [0.0027, 0.027, 0.26, 1.8], "600 K": [0.0018, 0.017, 0.17, 1.3], "900 K": [0.0013, 0.013, 0.13, 0.98]}, "third": {"300 K": [0.00039, 0.0039, null, null], "600 K": [null, null, null, null], "900 K": [null, null, null, null]}}, "fermi_level_above_the_conduction_band_bottom_eV": {"300 K": [-0.16, -0.1, -0.04, 0.04], "600 K": [-0.36, -0.24, -0.12, 0.03], "900 K": [-0.56, -0.38, -0.2, 0.01]}, "conductivity_mass_in_electron_masses": {"300 K": [3.9, 3.9, 3.9, 4.2], "600 K": [4.5, 4.5, 4.5, 5.0], "900 K": [5.4, 5.4, 5.5, 6.2]}, "seebeck_mass_in_electron_masses": {"300 K": [5.0, 5.0, 4.9, 3.5], "600 K": [3.1, 3.1, 3.0, 2.2], "900 K": [2.1, 2.1, 2.1, 1.5]}, "highest_power_factor_over_relaxation_time_1e10_W_per_m_K2_s": {"300 K": 9.4, "600 K": 10, "900 K": 8.9}, "doping_at_that_power_factor_per_cm3": {"300 K": 4e+20, "600 K": 4e+20, "900 K": 4e+20}, "seebeck_coefficient_at_that_power_factor_microvolt_per_K": {"300 K": -183, "600 K": -195, "900 K": -201}, "gap_of_these_bands_eV": 3.87}, "structure": {"cell": {"a": 20.067, "b": 5.995, "c": 7.517, "beta": 111.21}, "sites": [["Ba", "4i", 0.0942, 0, 0.4643], ["Ba", "4i", 0.1685, 0, 0.991], ["Ba", "4i", 0.3166, 0, 0.7008], ["Ba", "4i", 0.4775, 0, 0.1988], ["Pt", "2a", 0, 0, 0], ["Si", "4i", 0.3301, 0, 0.2913], ["O", "4i", 0.036, 0, 0.7694], ["O", "4i", 0.3296, 0, 0.0738], ["O", "4i", 0.4108, 0, 0.4535], ["O", "8j", 0.0782, 0.2284, 0.1362], ["O", "8j", 0.2114, 0.2764, 0.6779]], "relaxed_in": "r²SCAN", "starting_structure": "a guess, made by putting other elements into another crystal's structure, and relaxing or resizing it with learned potentials"}, "ground_state": {"method": "r²SCAN", "program": "dft", "energy_above_hull_meV_per_atom": 0, "magnetic_order": "none"}, "notes_on_the_results": {"notes": ["The bands are r²SCAN's, corrected by a fit to HSE06's own levels at 34 k-points. Near the edges the fit misses a point that is left out of it by about 5 meV, on average.", "The bands have a gap of 3.87 eV, against a gap of 2.58 eV in r²SCAN with spin–orbit coupling.", "Within 0.3 eV of their bottom, the conduction bands have minima at the zone-boundary point k = (1, 0, 0) (one valley). Here k is in the reciprocal axes of the conventional cell. Valleys with a barrier of under 15 meV between them count as one. Where two bands cross, the interpolation can make the crossing look like a valley.", "The sums count the calculated bands' states within 1.2 eV of the band edges, with BoltzTraP2's limit on the Fermi function's argument (fd._FD_XMAX) set to 60. For the second set, our script finds the mean squared velocity at each energy in bins of 0.005 meV, on up to eight randomly shifted k-meshes.", "BoltzTraP2 interpolated the bands from 439 k-points that symmetry leaves distinct, and misses further points near the edges by about 1 meV. The crystal's lattice planes lie up to 9.4 Å apart, so each k-point near a band edge was put on a line of 16 across the zone, at right angles to those planes. As a check, the sums were repeated with lines of half as many, and with a Fourier series that is smoother from one line to the next, each time with other random shifts. That changes the given tables of Seebeck coefficients and conductivities by 1% or less, with a coefficient's size taken as at least 86 μV/K and at most 500. The values along an axis are null wherever it conducts under 2% as well as the best, since the fit's errors of a few meV can exceed the bands' own dispersion along it.", "The values without an axis are for grains of all orientations side by side. In so low a symmetry the axes are the conductivity's principal ones, which are found anew at each doping and temperature. It can conduct under 5% as well along the third as it does at best, so the coefficient there is of little use.", "The remaining notes are on the crystal's structure and ground state.", "The crystal's relaxation began in space group C2 with 25 atoms in the primitive cell, and ended within 0.03 Å of the higher symmetry of space group C2/m."]}, "run_times": {"this_property": ["r²SCAN+SOC single point with band energies, 4 runs (25 atoms, 24 k-points): from 19 s (bands at 4 k-points) to 2.0 min (bands at 49 k-points) on 16 vCPUs, summing to 3.8 min.", "Gaussian-process model of a hybrid's correction to the bands, 3 runs: 1 s each on 4 vCPUs, summing to 3 s.", "HSE06+SOC single point with band energies, 3 runs (25 atoms, 9 k-points, light settings): from 3.4 min (bands at 9 k-points) to 5.1 min (bands at 12 k-points) on 32 vCPUs (Intel Xeon), summing to 12 min.", "r²SCAN+SOC single point with band energies, 5 runs (25 atoms, 24 k-points): from 89 s to 6.2 min (both of those: bands at 71 k-points) on 16 vCPUs (Intel Xeon), summing to 18 min.", "BoltzTraP2, band interpolation and Boltzmann transport, 3 runs (25 atoms, 9 bands): from 11 s (225 irreducible k-points) to 12 s (439 irreducible k-points) on 4 vCPUs (AMD EPYC), summing to 34 s.", "BoltzTraP2, band interpolation and search for valleys (25 atoms, 9 bands, 89 irreducible k-points): 3 s on 4 vCPUs (AMD EPYC).", "Together these used 12 vCPU-hours."]}}